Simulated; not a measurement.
{"formula": "Sr4Rh", "space_group": "Cmce", "property": "phonon-limited electrical resistivity", "method": {"name": "Harmonic phonons and their coupling to the electrons by linear response in r²SCAN, without spin–orbit coupling, and then the Boltzmann equation, whose result our own script scales to the converged plasma energy", "program": "dft", "known_error": "In our tests it gave 0.35 to 1.6 times the measured resistivities of 37 compounds, and typically 0.85 times."}, "notes": ["The mesh of phonons stands for a supercell 11 Å wide. The electrons' smearing of 0.4 eV, with which the phonons were calculated, can hide a weak charge-density wave. For the sums over the Fermi surface, the phonons and their coupling were interpolated onto a much denser mesh.", "The resistivity that is given without an axis is the inverse of the conductivity's mean over directions, the mean free path is a mean too, and the plasma energy a root mean square.", "In our tests on 20 superconductors, λ in r²SCAN was typically 1.5 times the value inferred from experiment."], "caution": "Some of these results are doubtful; see the notes after them.", "values": {"resistivity_300K_microohm_cm": 22, "resistivity_by_axis_300K_microohm_cm": {"a": 22, "b": 20, "c": 23}, "resistivity_rise_300K_percent_per_K": 0.34, "resistivity_77K_microohm_cm": 4.8, "resistivity_of_8nm_wire_along_best_of_three_axes_300K_microohm_cm": 52, "current_weighted_mean_free_path_300K_nm": 15, "drude_lifetime_300K_fs": 34, "electronic_thermal_conductivity_by_wiedemann_franz_300K_W_per_m_K": 34, "plasma_energy_eV": 2.6, "plasma_energy_by_axis_eV": {"a": 2.5, "b": 2.7, "c": 2.5}, "root_mean_square_fermi_speed_1e6_m_per_s": 0.41, "states_of_both_spins_at_fermi_level_per_eV_per_atom": 0.68, "electron_phonon_coupling_lambda": 0.12, "transport_electron_phonon_coupling": 0.12, "phonon_energy_below_which_half_of_the_transport_coupling_lies_meV": 8.4, "phonon_energy_below_which_half_of_the_resistivity_at_77K_lies_meV": 7.9}, "structure": {"cell": {"a": 8.451, "b": 14.767, "c": 7.029}, "sites": [["Sr", "8e", 0.25, 0.0773, 0.25], ["Sr", "8f", 0, 0.163, 0.7761], ["Rh", "4a", 0, 0, 0]], "relaxed_in": "r²SCAN+rVV10", "starting_structure": "a calculated one from the Open Quantum Materials Database"}, "ground_state": {"method": "r²SCAN+rVV10", "program": "dft", "energy_above_hull_meV_per_atom": 6, "magnetic_order": "none"}, "notes_on_the_results": {"notes": ["The values aren't for the structure given, but for the one to which it relaxes again in r²SCAN without dispersion forces, where its volume is 2.2% larger.", "In μΩ cm, the resistivity is 1207 times the transport coupling, λ_tr, over the square of the plasma energy in eV, times 0.99 for how fully 300 K excites the phonons, and times 1.00 for the rest: the current favours the states that scatter least, and the bands change within kT of the Fermi level. The rise with temperature and the value at 77 K are by Ziman's formula, which at 77 K lay 10 to 80% above the full Boltzmann equation in our tests.", "The wire is a square one along b, the best of three directions at right angles, whose walls scatter every electron diffusely. Wires in other directions may differ: in our two tests on cubic metals, they gave up to 7% more in NiAl, and about twice as much in ReO₃.", "The mean free path isn't scaled to the converged plasma energy, and its convergence with the mesh for the Fermi surface wasn't checked. With an eighth of the points on the mesh for the Fermi surface, the resistivity comes out within 1%, and the wire's differs by under 1%. The full mesh's density of states is within 3% of the converged one. The phonons' own mesh wasn't refined. At q = (0, 0, 0.5), q = (0, 1, 0.5) and q = (0.5, 0.5, 0) in the reciprocal axes of the cell that is given, where a distortion would double the primitive cell, the phonons are merely interpolated, so an instability there could be missed."]}, "run_times": {"this_property": ["r²SCAN single point (10 atoms, 24 k-points): 9 s on 4 vCPUs (Intel Xeon).", "r²SCAN relaxation, 2 runs (10 atoms): 17 s (90 k-points, 4 steps) and 22 s (192 k-points, 3 steps) on 16 vCPUs (Intel Xeon).", "r²SCAN DFPT electron–phonon coupling with its ground state, Boltzmann resistivity and Eliashberg equations (10 atoms, 108 k-points, 4-point q-mesh, 2,048-point fine k- and q-mesh): 98 min on 60 vCPUs (Intel Xeon).", "Together these used 98 vCPU-hours."]}}